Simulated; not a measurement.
{"formula": "Tl5AsS4", "space_group": "C2/m", "property": "relaxed structure and formation energy", "method": {"name": "r²SCAN+rVV10", "program": "our DFT code"}, "notes": ["A learned potential took the relaxation's first steps, and DFT finished it. No distortion of lower symmetry was looked for, except any that an order of spins or orbitals brings, so the crystal may be unstable against one.", "The values with spin–orbit coupling rest on a further run, with no atom moved. All the others leave it out. In our tests on six compounds, our DFT code and VASP differed by 0.01 eV per atom on average in the coupling's effect on the formation energy.", "The hull is built from a list of measured and predicted phases of these elements, in the same method. Most of those were relaxed by a learned potential and then loosely by DFT, which in a few left the potential's cell as it was.", "Without spin–orbit coupling, which lowers free atoms of Tl, Pb, Bi and Po, the cohesive energy is too high.", "A label such as Tl1 counts that element's sites, in the structure's order.", "The formation energy is relative to hcp Tl, grey As and orthorhombic S₈.", "Our list of phases has no other structure of this formula, so none was compared."], "caution": "Some of these results are doubtful; see the notes after them.", "structure": {"cell": {"a": 17.581, "b": 3.91, "c": 8.128, "beta": 107.43}, "sites": [["Tl", "2a", 0, 0, 0], ["Tl", "4i", 0.3129, 0, 0.185], ["Tl", "4i", 0.3426, 0, 0.7102], ["As", "2c", 0, 0, 0.5], ["S", "4i", 0.1529, 0, 0.5375], ["S", "4i", 0.4813, 0, 0.2774]], "relaxed_in": "r²SCAN+rVV10", "before_relaxation": {"source": "a calculated one from the Alexandria database", "space_group": "C2/m", "cell": {"a": 18.066, "b": 3.97, "c": 8.273, "beta": 106.13}, "sites": [["Tl", "2a", 0, 0, 0], ["Tl", "4i", 0.319, 0, 0.1862], ["Tl", "4i", 0.3413, 0, 0.6984], ["As", "2c", 0, 0, 0.5], ["S", "4i", 0.1498, 0, 0.544], ["S", "4i", 0.4854, 0, 0.2813]]}}, "values": {"formation_energy_eV_per_atom": -0.316, "energy_above_hull_meV_per_atom": 85, "cohesive_energy_eV_per_atom": 3.03, "band_gap_eV": 0.37, "gap_is_direct": true, "least_direct_gap_eV": 0.37, "density_g_per_cm3": 7.63, "volume_Å3_per_atom": 26.65, "magnetic_order": "none", "formation_energy_with_spin_orbit_eV_per_atom": -0.262, "band_gap_with_spin_orbit_eV": 0.28, "least_direct_gap_with_spin_orbit_eV": 0.28, "dimensions_of_bonding": 3, "is_polar": false, "nearest_neighbours_Å": {"As–S": 2.61, "Tl–S": 2.82}, "neighbours": {"Tl1": "4 S at 3.08 Å and 4 Tl at 3.62 Å [TlS₄ square, angles 79 to 101°]", "Tl2": "3 S (1 at 2.83 and 2 at 2.91 Å) and 4 Tl (2 at 3.66 and 2 at 3.71 Å)", "Tl3": "4 S (2 at 2.82, 1 at 3.07 and 1 at 3.21 Å) and 4 Tl (2 at 3.62 and 2 at 3.66 Å)", "As": "6 S (2 at 2.61 and 4 at 2.62 Å) [AsS₆ octahedron, angles 83 to 97°]", "S1": "1 As at 2.61 Å and 5 Tl (2 at 2.82, 2 at 2.91 and 1 at 3.21 Å)", "S2": "2 As at 2.62 Å and 4 Tl (1 at 2.83, 1 at 3.07 and 2 at 3.08 Å)"}, "lowest_mixture_of_other_formulas": [{"formula": "Tl3AsS3", "space_group": "Pbca", "share_of_atoms": 0.7, "formation_energy_eV_per_atom": -0.395, "structure_is_from": "the Materials Project"}, {"formula": "Tl2S", "space_group": "P3", "share_of_atoms": 0.3, "formation_energy_eV_per_atom": -0.418, "structure_is_from": "the Materials Project"}], "energy_above_that_mixture_meV_per_atom": 85}, "notes_on_the_results": {"notes": ["With a gap as narrow as this crystal's, r²SCAN+rVV10 can put the wrong valley lowest, as it does in Ge.", "Through its 4 S, Tl1 shares edges with 2 Tl and 2 As, and corners with 8 Tl (Tl–S–Tl 72 to 98°) and 4 As. Through its 3 S, Tl2 shares edges with 1 Tl and 2 As, and corners with 9 Tl (Tl–S–Tl 73 to 167°). Through its 4 S, Tl3 shares edges with 3 Tl and 2 As, and corners with 9 Tl (Tl–S–Tl 72 to 167°) and 1 As. Through its 6 S, As shares edges with 10 Tl and 2 As, and corners with 6 Tl.", "No moments survive from a start with parallel spins.", "The band gap is direct, at the zone-boundary point k = (0.5, 0.5, 0). Here k is in the reciprocal axes of the conventional cell.", "Spin–orbit coupling changes the gap by at most a third, and on average narrows the direct gaps by under a third of the least one, so the bands are taken not to be inverted by it.", "In r²SCAN+rVV10, a gap as narrow as this crystal's is often half the real one, or less."], "on_the_method": {"known_error": "On compounds with a large volume per atom in our tests, it missed measured formation enthalpies by 0.06 eV per atom and volumes by 1.7% on average. Its competing phases and elements may have used any of our builds. Put on one zero, their energies agreed within 0.13 meV per atom in nine of ten, but about one magnetic run in fifty ended in another state."}}, "run_times": {"relaxation_and_ground_state": ["The learned potential PET-MAD, first guess at the structure, which DFT may not use (10 atoms): 14 s on 4 vCPUs (AMD EPYC).", "Our DFT code, r²SCAN+rVV10 single point, 4 runs (10 atoms): from 5 s (60 k-points, light settings) to 7 s (60 k-points, spin-polarised, light settings) on 4 vCPUs (AMD EPYC), summing to 24 s.", "Our DFT code, r²SCAN+rVV10 relaxation, 2 runs (10 atoms): 5 s (160 k-points, 2 steps) and 8 s (80 k-points, 8 steps) on 16 vCPUs (AMD EPYC).", "Our DFT code, r²SCAN+rVV10 single point with band energies, 2 runs (10 atoms, 96 k-points): 4 s (bands at 42 k-points) and 6 s (bands at 156 k-points) on 16 vCPUs (AMD EPYC).", "Our DFT code, r²SCAN+rVV10+SOC single point with band energies, 2 runs (10 atoms, 60 k-points): 6 s (bands at 8 k-points) and 12 s (with a search for the band edges over many further k-points) on 16 vCPUs (AMD EPYC).", "Together these used 13 vCPU-minutes."]}}